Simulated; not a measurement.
{"formula": "CoGeOSe", "space_group": "Pca2_1", "property": "Bader charges", "method": {"name": "r²SCAN, with Bader's analysis of the density", "program": "our DFT code", "known_error": "In our tests on over 100 crystals, our DFT code's and VASP's mean charges of an element differed by 0.01 e in the median, and by about 0.3 e at most, in perchlorates, where our DFT code's match a calculation with all the electrons."}, "notes": ["A Bader charge is not an oxidation state: in a salt it's usually smaller, and in an alloy it also counts how the atoms share the space.", "Our own script averages the atoms' charges, and gives any maximum of the density on a bond between two like atoms of a non-metal or metalloid to those atoms.", "The remaining notes are on the crystal's structure and ground state.", "r²SCAN can choose the wrong magnetic order, or give one to a crystal that really has none.", "r²SCAN puts the magnetic metals Cr, Fe and Co too low in energy beside many of their compounds, so this crystal's energy above the hull may be too high."], "caution": "The crystal's structure or ground state is in some doubt; see the notes after the results.", "structure": {"cell": {"a": 7.875, "b": 6.827, "c": 5.565}, "sites": [["Co", "4a", 0.0957, 0.1546, 0], ["Ge", "4a", 0.106, 0.613, 0.1048], ["O", "4a", 0.0251, 0.413, 0.8973], ["Se", "4a", 0.0998, 0.1186, 0.4282]], "relaxed_in": "r²SCAN", "starting_structure": "a calculated one from the Open Quantum Materials Database"}, "values": {"mean_charges_e": {"Co": 0.94, "Ge": 1.17, "O": -1.29, "Se": -0.82}, "mean_basin_volumes_Å3": {"Co": 12.8, "Ge": 20.1, "O": 14.3, "Se": 27.6}}, "ground_state": {"method": "r²SCAN", "program": "our DFT code", "energy_above_hull_meV_per_atom": 234, "magnetic_order": "antiferromagnetic"}, "notes_on_the_results": {"notes": ["The remaining notes are on the crystal's structure and ground state.", "In its magnetic order, a distortion shifts atoms by up to 0.01 Å, which is averaged out in the structure that is given.", "Without a U, the gap in r²SCAN of a compound with moments on an open d shell can be several times too narrow."]}, "run_times": {"this_property": ["Our DFT code, r²SCAN single point with Bader charges (32 atoms, 75 k-points, spin-polarised): 2.4 min on 16 vCPUs (AMD EPYC)."]}}